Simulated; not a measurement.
{"formula": "Rh2Zn2B", "space_group": "P4/mbm", "property": "relaxed structure and formation energy", "method": {"name": "r²SCAN", "program": "dft", "known_error": "On alloys and other crystals with few anions or none in our tests, it missed measured formation enthalpies by 0.05 eV per atom and volumes by 1.5% on average. Its competing phases and elements may have used any of our builds. Put on one zero, their energies agreed within 0.13 meV per atom in nine of ten, but about one magnetic run in fifty ended in another state."}, "notes": ["A learned potential took the relaxation's first steps, and DFT finished it. No distortion of lower symmetry was looked for, except any that an order of spins or orbitals brings, so the crystal may be unstable against one.", "The hull is built from a list of measured and predicted phases of these elements, in the same method. Most of those were relaxed by a learned potential and then loosely by DFT, which in a few left the potential's cell as it was.", "In our tests the cohesive energies of 22 transition metals missed by 0.4 eV per atom on average, and a compound carries its elements' errors in proportion.", "The states at the Fermi level are averaged over about 0.1 eV.", "The formation energy is relative to fcc Rh, hcp Zn and α-rhombohedral B."], "values": {"formation_energy_eV_per_atom": -0.405, "energy_above_hull_meV_per_atom": 41, "cohesive_energy_eV_per_atom": 4.41, "band_gap_eV": 0.0, "states_at_fermi_level_per_eV_per_atom": 0.25, "unenhanced_sommerfeld_coefficient_mJ_per_K2_per_mol_of_atoms": 0.58, "density_g_per_cm3": 8.91, "volume_Å3_per_atom": 12.96, "magnetic_order": "none", "dimensions_of_bonding": 3, "is_polar": false, "nearest_neighbours_Å": {"Rh–B": 2.11, "Zn–Zn": 2.46}, "neighbours": {"Rh": "2 B at 2.11 Å (143° apart), 6 Zn (2 at 2.49 and 4 at 2.72 Å) and 5 Rh (1 at 2.64 and 4 at 2.98 Å)", "Zn": "5 Zn (1 at 2.46 and 4 at 3.02 Å), 6 Rh (2 at 2.49 and 4 at 2.72 Å) and 4 B at 2.95 Å", "B": "4 Rh at 2.11 Å and 8 Zn at 2.95 Å"}, "lowest_mixture_of_other_formulas": [{"formula": "Rh7Zn5B3", "space_group": "Pmma", "share_of_atoms": 0.72, "formation_energy_eV_per_atom": -0.483, "structure_is_from": "the Materials Project"}, {"formula": "Rh2Zn5", "space_group": "Pbam", "share_of_atoms": 0.224, "formation_energy_eV_per_atom": -0.411, "structure_is_by_analogy": true}, {"formula": "B", "share_of_atoms": 0.056}], "energy_above_that_mixture_meV_per_atom": 35}, "structure": {"cell": {"a": 5.644, "c": 4.066}, "sites": [["Rh", "4g", 0.1655, 0.6655, 0], ["Zn", "4h", 0.346, 0.846, 0.5], ["B", "2a", 0, 0, 0]], "relaxed_in": "r²SCAN", "before_relaxation": {"source": "a calculated one from the Alexandria database", "space_group": "P4/mbm", "cell": {"a": 5.688, "c": 4.132}, "sites": [["Rh", "4g", 0.1659, 0.6659, 0], ["Zn", "4h", 0.3452, 0.8452, 0.5], ["B", "2a", 0, 0, 0]]}}, "notes_on_the_results": {"notes": ["The crystal lies 41 meV per atom above another structure of this formula, one built by analogy with a form of Ir₂Zn₂B, in space group Cmcm. That structure has a formation energy of −0.447 eV per atom and 12.3 Å³ per atom, and is listed with 30 atoms in its primitive cell. On its own mesh of k-points, that structure's gap is zero in r²SCAN.", "No lower state came from starting with parallel spins."]}, "run_times": {"relaxation_and_ground_state": ["The learned potential PET-MAD, first guess at the structure, which DFT may not use (10 atoms): 13 s on 4 vCPUs (AMD EPYC).", "r²SCAN single point, 5 runs (10 atoms): from 10 s (250 k-points, light settings) to 28 s (686 k-points) on 4 vCPUs (Intel Xeon), summing to 85 s.", "r²SCAN relaxation (10 atoms, 300 k-points, 4 steps): 23 s on 4 vCPUs (Intel Xeon).", "r²SCAN single point with band energies (10 atoms, 350 k-points, bands at 176 k-points): 11 s on 16 vCPUs (Intel Xeon).", "Together these used 11 vCPU-minutes."]}}